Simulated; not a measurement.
{"step": "Ru(CH3)F4* → RuF4* + CH3*", "face": "Ru(0001)", "about": "Part of a network of reactions for the thermal atomic layer deposition of Ru on itself. The slab was cut from the crystal at rev-vdW-DF2's lattice (a = 2.711, c = 4.276 Å), and is 6.4 Å thick, with its lowest 50% of atoms held. In rev-vdW-DF2's tests of this slab with Cl, CO and an adatom, a finer k-mesh than the energies' moved an energy of adsorption by up to 0.01 eV (0.5%), a wider cell (where the site was the same) by 0.01 eV (0.6%), and more held layers by 0.07 eV (3.3%), where the percentages are of those energies' mean size.", "method": "Plane-wave PAW DFT in our DFT code. rev-vdW-DF2 made the structures and vibrations, from starts that learned potentials proposed, and r²SCAN+rVV10, optB88-vdW and RPBE are single points on those structures. optB88-vdW is close kin to rev-vdW-DF2, so their agreement shows little, and RPBE has no dispersion, so it binds large fragments too weakly. A star marks what is adsorbed. Each fragment is alone in its cell on a clean face, where a film that grows is crowded and rough. Energies are electronic, with no zero-point energy unless they say so. The slab is Ru64, with its lowest 32 atoms held, in a cell of 1.02 nm² by 22.5 Å, with a dipole correction. Its k-mesh is 2×2 shifted for structures and 3×3 shifted for energies, which are extrapolated from a Gaussian smearing of 0.2 eV. Each energy had a search for lower electronic states. rev-vdW-DF2's also tested for a magnet, and the other methods have spin only where it found one. Wavenumbers are with the slab held still, so by the reduced mass the stretch of a bond to one of its atoms is too low, by up to about half where that atom is much the lighter. Reactants and products are each at their lowest found, and apart, from runs that aren't among those timed here. Atoms count as bonded within 1.22 times the sum of their covalent radii plus 0.1 Å, and hollows of different stacking aren't told apart.", "search": "The learned potential PET-MAD began 18 scans and 40 guesses with the bonds half made, and refined the lowest, which it also tried at 24 other places. Another learned potential climbed from 32 copies of the lowest tops. DFT tried 3 of the lowest paths, and a lower one may exist. Moves between sites and conformers are taken to be faster than the step. One calculator jumped between all these structures, which is the likely cause of any warning on its trajectory's energy.", "known_errors": ["Against 15 barriers of small molecules on Ru, Rh, Ir and NiAl, derived from measurements (three are those of functionals that match molecular beams, one of them RPBE), the mean absolute error was 0.41 eV (46% of the mean size) in rev-vdW-DF2, 0.50 (55%) in r²SCAN+rVV10, 0.35 (39%) in optB88-vdW and 0.16 (18%) in RPBE. On average rev-vdW-DF2 put the 7 from the gas 0.56 eV (77%) too low, the 5 splittings on the surface 0.29 eV (31%) too low and the 3 recombinations 0.28 eV (22%) too high. In rev-vdW-DF2, 29 differences between them of over 0.2 eV (0.87 on average) were 58% off, and 86% had the right sign. So rev-vdW-DF2 missed our pass mark (0.2 eV and 25%, with differences under 50% off and 85% right in sign). RPBE met it. Trends between faces are barely tested. No measured case had a halogen, a precursor or a large ligand, or was on Mo or a silicide.", "In all 26 whole reactions that were checked against tabulated enthalpies (of metal halides, carbonyls and RuO₄), all four methods put the way from the gaseous precursor to the film too far uphill, by a mean 1.6 to 1.9 eV a molecule (47% to 57% of the mean size). Their spread doesn't show this error, and how it's shared among the steps is unknown.", "A random 162 steps were searched again on PET-MAD alone, about three times as hard and from another seed. In rev-vdW-DF2 its top was over 0.1 eV lower (about 14% of a typical barrier) in 24, and that much higher in 11. Only 10 of the lower ones were converged saddles that lead to the products, and those were at most 0.5 eV lower.", "As a test of the program alone, VASP made r²SCAN+rVV10 single points on the same structures for 1099 steps of smaller fragments without spin. Its barriers differed from our DFT code's by a mean 0.004 eV (0.6% of their mean size), and by at most 0.03."], "outcome": "The top is a saddle that was converged on DFT's forces, with a negative curvature along its mode. DFT relaxations from its two sides gave the structures before and after it. Those could stop at 0.05 eV/Å, so either may be a shelf and no true minimum.", "top_above_the_reactants_eV": {"rev-vdW-DF2": 0.23, "r²SCAN+rVV10": 0.21, "optB88-vdW": 0.29, "RPBE": 0.36, "range": "0.15 eV, 55% of their mean size (0.08 eV without RPBE)"}, "reaction_energy_eV": {"rev-vdW-DF2": -0.42, "r²SCAN+rVV10": -0.51, "optB88-vdW": -0.45, "RPBE": -0.25, "range": "0.26 eV, 64% of their mean size (0.09 eV without RPBE)", "signs": "agree"}, "rates": {"about": "By transition-state theory, at kT/h over the highest in free energy of the top and the two sides, with no tunnelling, diffusion or count of equivalent paths. Where two fragments meet, a constant is per site, and is to be multiplied by both coverages. The adsorbate's atoms vibrate harmonically on a rigid slab, with imaginary modes and those under 50 cm⁻¹ raised to that, which understates the entropy of what is loosely bound.", "°C": [200, 300, 400], "forward": {"rev-vdW-DF2_zero_point_change_to_the_top_eV": -0.04, "rev-vdW-DF2_prefactor_over_the_top_at_300_°C_per_s": "2.4e+12", "log10_rate_constant_per_s": {"rev-vdW-DF2": [10.3, 10.7, 11.0], "r²SCAN+rVV10": [10.6, 10.9, 11.2], "optB88-vdW": [9.7, 10.2, 10.5], "RPBE": [9.0, 9.6, 10.1], "range": [1.6, 1.3, 1.1], "range_without_RPBE": [0.9, 0.7, 0.7]}}, "backward": {"rev-vdW-DF2_zero_point_change_to_the_top_eV": 0.01, "rev-vdW-DF2_prefactor_over_the_top_at_300_°C_per_s": "1.7e+12", "log10_rate_constant_per_s": {"rev-vdW-DF2": [5.2, 6.4, 7.2], "r²SCAN+rVV10": [4.5, 5.8, 6.8], "optB88-vdW": [4.2, 5.6, 6.6], "RPBE": [5.7, 6.8, 7.6], "range": [1.5, 1.2, 1.0], "range_without_RPBE": [1.0, 0.8, 0.6]}}}, "in_rev-vdW-DF2": {"apart": {"Ru(CH3)F4*": "Ru to 3 Ru; C to 1 Ru; H to 1 Ru; F to 1 Ru (×3)", "RuF4*": "Ru to 1 Ru; F to 1 Ru (×4)", "CH3*": "C to 3 Ru"}, "along_the_path": {"before": {"eV_against_the_top_on_the_structures_mesh": -0.04, "parting_Ru1–C2_Å": 2.39, "bonded": "Ru to 3 Ru; C to 2 Ru; F to 1 Ru (×3)"}, "top": {"eV_against_the_top_on_the_structures_mesh": 0.0, "parting_Ru1–C2_Å": 2.76, "bonded": "Ru to 3 Ru; C to 3 Ru; H to 1 Ru; F to 1 Ru (×3)"}, "after": {"eV_against_the_top_on_the_structures_mesh": -0.79, "parting_Ru1–C2_Å": 3.26, "bonded": "Ru to 3 Ru; C to 3 Ru; H to 1 Ru; F to 1 Ru (×2); F to 3 Ru"}}, "at_the_top": {"bonds_to_the_slab_Å": {"Ru1–Ru(s)": [2.42, 2.56, 2.91], "C2–Ru(s)": [2.2, 2.31, 2.41], "H5–Ru(s)": [1.94], "F7–Ru(s)": [2.11], "F8–Ru(s)": [2.13], "F9–Ru(s)": [2.11]}, "own_bonds_Å": {"C2–H3": 1.11, "C2–H4": 1.15, "C2–H5": 1.16, "Ru1–F6": 1.91, "Ru1–F7": 2.02, "Ru1–F8": 2.01, "Ru1–F9": 2.07}, "bader_charge_e": -1.34, "bader_charges_e": {"Ru1": 1.25, "C2": -0.37, "H3": 0.12, "H4": 0.02, "H5": 0.01, "F6": -0.56, "F7": -0.6, "F8": -0.58, "F9": -0.62}, "work_function_eV": {"clean": 5.3, "with_it": 5.99}, "d_band_centre_of_the_bonded_atoms_when_clean_eV": -1.46, "largest_move_of_a_slab_atom_Å": 0.14, "wavenumbers_cm-1": "37i 82 84 112 144 152 166 180 209 255 274 320 346 381 398 415 420 447 569 625 760 1125 1366 1439 2321 2458 2840", "structure_Å": "Ru1 0.00 0.00 2.03; C2 0.49 2.70 1.74; H3 0.57 2.16 2.71; H4 -0.46 3.32 1.95; H5 1.38 3.43 1.91; F6 0.03 0.37 3.91; F7 1.75 -1.01 2.17; F8 -0.97 -1.76 2.12; F9 -1.85 0.93 2.08; Ru(s) -1.04 -1.25 0.05; Ru(s) 1.79 -1.17 0.07; Ru(s) 0.43 1.31 0.05; Ru(s) -0.95 3.55 0.01; Ru(s) 1.78 3.52 0.01; Ru(s) -2.32 1.17 0.04"}}, "notes": ["Past the top further bonds part, to give RuF3* + CH3* + F*, so the path doesn't end at the equation's products, and any backward rate follows only from detailed balance."], "run_times": ["a search for a fragment's poses with the learned potential PET-MAD (73 atoms): 510 s on 16 vCPUs (Intel Xeon).", "a search for a step's saddles with the learned potential PET-MAD (73 atoms): 912 s on 16 vCPUs (AMD EPYC).", "rev-vdW-DF2 search for a saddle and its ends in our DFT code, with the learned potential PET-MAD choosing the steps, 2 runs (73 atoms): 885 to 2,119 s each on 16 vCPUs (AMD EPYC, Intel Xeon).", "rev-vdW-DF2 relaxation of a slab in our DFT code (64 atoms): 29 s on 16 vCPUs (AMD EPYC).", "rev-vdW-DF2 single point on a slab in our DFT code, with a search for lower electronic states, 3 runs (64 to 73 atoms): 16 to 310 s each on 16 vCPUs (AMD EPYC).", "r²SCAN+rVV10 single point on a slab in our DFT code, with a search for lower electronic states, 2 runs (64 to 73 atoms): 130 to 218 s each on 16 vCPUs (AMD EPYC, Intel Xeon).", "optB88-vdW single point on a slab in our DFT code, with a search for lower electronic states, 2 runs (64 to 73 atoms): 32 to 73 s each on 16 vCPUs (AMD EPYC, Intel Xeon).", "RPBE single point on a slab in our DFT code, with a search for lower electronic states, 2 runs (64 to 73 atoms): 24 to 96 s each on 16 vCPUs (AMD EPYC, Intel Xeon).", "searches for saddles and their ends with a learned potential, and not DFT (73 atoms): 11 s on one shared H100.", "rev-vdW-DF2 force constants of an adsorbate by finite differences in our DFT code, 2 runs (73 atoms): 944 to 1,062 s each on 16 vCPUs (Intel Xeon)."]}